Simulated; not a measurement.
{"material": "amorphous B₀.₆Ti₀.₄O₁.₄₆N₀.₁₆ on InP", "family": "amorphous insulators on silicon, germanium and other cubic channels", "design": {"channel": "InP", "host": "B", "guest": "Ti", "share": 0.4, "nitrogen": 0.1}, "what": "one periodic stack of amorphous B₀.₆Ti₀.₄O₁.₄₆N₀.₁₆ and InP(001), with two interfaces", "formula": "In48Ti26B39N11O106P40", "method": "A stack is periodic, with two abrupt interfaces on InP(001), and has no native oxide, interlayer, hydrogen or fixed charge. Both of the channel's faces end in In. The insulator has just enough extra anions to take the electrons of the faces' cut bonds. The insulator was melted and quenched between the faces by the learned potential PET-MAD, with every mass set to 25 u, under restraints that keep the channel whole, its back bonds free of anions, the anions apart and the film unpolarised. Then r²SCAN relaxed it for up to about eight steps at one k-point, with the channel's inner planes held, and lined up the two sides by the potentials at their atoms. The insulator's edges are medians over 6 cells of the glass alone, which PET-MAD quenched and r²SCAN relaxed. They are from PBE0 with 1/ε∞ of exact exchange, in one snapshot of PET-MAD's zero-point and 300 K vibrations. The channel's edges are HSE06's at r²SCAN's lattice, with the valence edge raised as spin–orbit coupling raises r²SCAN's. The code is our DFT code, but for the channel's lattice and spin–orbit shift and the glass's ε∞, which are VASP's.", "check_against_measurements": {"summary": "This method failed its check, against internal photoemission from one group on 12 channels and photoemission from seven groups on silicon. Between channels, a change in the insulator's conduction edge over the channel's valence edge was 0.68 eV off (root mean square), where 0.5 was allowed and predicting no change gives 0.70. A change of insulator was 0.69 eV off for electrons, against 0.64, and 0.87 for holes, against 0.92. Without silica, both were about twice as far off as predicting no change. Against internal photoemission, the conduction edges of insulators other than silica lay 0.5 eV too low on silicon, on average, and 0.5 eV too high on germanium. Barriers for holes were 0.7 eV too high on average, and Al₂O₃'s and HfO₂'s on silicon 0.9 to 2.3 eV too high. Nine of the alloy channels weren't compared, SiGe among them. The channel's gap, which the barrier for electrons subtracts, is unchecked, as are the density, the permittivity and the bonds.", "properties": {}}, "caveats": ["The potential feels no long-range field, and it sets where the ions near the interface end up, and so the interface's dipole. Melting eight pairs again in r²SCAN moved their mean barriers by up to 0.7 eV, and the standard errors leave that out.", "A stack has a gap if r²SCAN gives it over 0.3 eV at its one k-point. The others are averaged in, and the mean is unsound if they are the majority.", "By our own rule, a cell is partly crystallised if its cations' strongest Bragg peak is over half a perfect crystal's. Glassy ones have 0.15 to 0.4 of it, and some lie between.", "The hybrid's gaps of these glasses can miss those of real films by about 2 eV either way. Silica's is 9.9 eV against a measured 8.9 (Afanas'ev and Stesmans, 2000)."], "this_stack": {"electron_barrier_ev": 1.79, "hole_barrier_ev": 2.389, "r2scan_gap_at_one_k_point_ev": 1.586}, "mean_of_all_stacks": {"electron_barrier_ev": 1.937, "hole_barrier_ev": 2.234, "percent_with_a_gap": 90.0}, "partly_crystallised": false, "strongest_bragg_peak_of_the_cations": 0.124, "mean_atom_of_the_channel_faces": {"bonds_to_insulator_anions": 2.5, "bonds_to_insulator_cations": 0.0, "bonds_along_the_face": 0.0, "share_with_under_four_bonds": 0.062}, "largest_force_left_ev_angstrom": 0.27, "quench_ps": 14.4, "structure_from_learned_potential": {"lattice_angstrom": [[11.81, 0.0, 0.0], [0.0, 11.81, 0.0], [0.0, 0.0, 33.54]], "sites_fractional": [["In", 0.0372, 0.9617, 0.4386], ["In", 0.2291, 0.239, 0.4398], ["In", 0.0419, 0.5266, 0.4495], ["In", 0.2838, 0.748, 0.449], ["In", 0.5047, 0.0111, 0.4401], ["In", 0.7894, 0.2426, 0.4303], ["In", 0.5195, 0.5131, 0.4369], ["In", 0.7538, 0.7554, 0.4375], ["P", 0.126, 0.385, 0.3974], ["P", 0.3707, 0.129, 0.398], ["P", 0.1478, 0.8481, 0.3915], ["P", 0.3873, 0.6297, 0.3939], ["P", 0.6361, 0.3689, 0.3981], ["P", 0.9046, 0.1062, 0.3924], ["P", 0.6337, 0.8914, 0.3933], ["P", 0.8848, 0.6229, 0.3986], ["In", 0.0061, 0.2564, 0.3516], ["In", 0.2508, 0.9991, 0.3515], ["In", 0.9977, 0.747, 0.351], ["In", 0.2554, 0.5052, 0.3528], ["In", 0.5013, 0.2527, 0.3528], ["In", 0.7592, 0.0075, 0.3499], ["In", 0.5077, 0.7592, 0.3517], ["In", 0.7557, 0.5047, 0.3527], ["P", 0.125, 0.125, 0.3081], ["P", 0.375, 0.375, 0.3081], ["P", 0.125, 0.625, 0.3081], ["P", 0.375, 0.875, 0.3081], ["P", 0.625, 0.125, 0.3081], ["P", 0.875, 0.375, 0.3081], ["P", 0.625, 0.625, 0.3081], ["P", 0.875, 0.875, 0.3081], ["In", 0.0, 0.0, 0.2641], ["In", 0.25, 0.25, 0.2641], ["In", 0.0, 0.5, 0.2641], ["In", 0.25, 0.75, 0.2641], ["In", 0.5, 0.0, 0.2641], ["In", 0.75, 0.25, 0.2641], ["In", 0.5, 0.5, 0.2641], ["In", 0.75, 0.75, 0.2641], ["P", 0.125, 0.375, 0.2201], ["P", 0.375, 0.125, 0.2201], ["P", 0.125, 0.875, 0.2201], ["P", 0.375, 0.625, 0.2201], ["P", 0.625, 0.375, 0.2201], ["P", 0.875, 0.125, 0.2201], ["P", 0.625, 0.875, 0.2201], ["P", 0.875, 0.625, 0.2201], ["In", 0.0, 0.25, 0.1761], ["In", 0.25, 0.0, 0.1761], ["In", 0.0, 0.75, 0.1761], ["In", 0.25, 0.5, 0.1761], ["In", 0.5, 0.25, 0.1761], ["In", 0.75, 0.0, 0.1761], ["In", 0.5, 0.75, 0.1761], ["In", 0.75, 0.5, 0.1761], ["P", 0.125, 0.125, 0.132], ["P", 0.375, 0.375, 0.132], ["P", 0.125, 0.625, 0.132], ["P", 0.375, 0.875, 0.132], ["P", 0.625, 0.125, 0.132], ["P", 0.875, 0.375, 0.132], ["P", 0.625, 0.625, 0.132], ["P", 0.875, 0.875, 0.132], ["In", 0.0036, 0.9996, 0.0885], ["In", 0.2369, 0.262, 0.088], ["In", 0.9948, 0.4968, 0.0843], ["In", 0.2555, 0.7473, 0.0885], ["In", 0.503, 0.997, 0.0897], ["In", 0.7569, 0.2468, 0.0878], ["In", 0.503, 0.5011, 0.0858], ["In", 0.7531, 0.7447, 0.087], ["P", 0.1155, 0.3709, 0.0373], ["P", 0.3631, 0.1208, 0.0505], ["P", 0.1252, 0.8691, 0.0474], ["P", 0.3847, 0.6362, 0.0408], ["P", 0.6414, 0.3762, 0.0428], ["P", 0.8914, 0.1343, 0.0433], ["P", 0.6334, 0.881, 0.045], ["P", 0.8594, 0.6141, 0.0385], ["In", 0.9927, 0.2375, 0.9835], ["In", 0.2451, 0.002, 0.0044], ["In", 0.0097, 0.7332, 0.0035], ["In", 0.2301, 0.5247, 0.0017], ["In", 0.4883, 0.2549, 0.0152], ["In", 0.7857, 0.9838, 0.0058], ["In", 0.5039, 0.777, 0.9962], ["In", 0.7095, 0.5195, 0.9852], ["N", 0.2042, 0.9441, 0.9471], ["Ti", 0.5153, 0.6881, 0.862], ["B", 0.0729, 0.4542, 0.742], ["O", 0.5279, 0.5384, 0.5885], ["O", 0.5422, 0.4995, 0.9639], ["O", 0.676, 0.401, 0.6871], ["O", 0.0767, 0.0408, 0.5284], ["O", 0.0908, 0.2913, 0.6424], ["Ti", 0.6291, 0.4556, 0.7391], ["B", 0.6605, 0.6118, 0.4985], ["Ti", 0.8788, 0.4495, 0.5719], ["O", 0.7716, 0.0775, 0.9544], ["O", 0.905, 0.8677, 0.9791], ["O", 0.1541, 0.3298, 0.9307], ["Ti", 0.5209, 0.2125, 0.6205], ["O", 0.997, 0.5935, 0.8383], ["O", 0.3862, 0.7115, 0.5077], ["O", 0.5852, 0.8039, 0.8911], ["O", 0.7877, 0.3777, 0.5353], ["Ti", 0.4223, 0.5917, 0.545], ["O", 0.0306, 0.387, 0.5821], ["O", 0.4133, 0.5029, 0.4862], ["O", 0.3163, 0.1928, 0.7034], ["O", 0.6548, 0.7089, 0.9673], ["O", 0.8069, 0.7276, 0.7988], ["O", 0.0606, 0.4551, 0.8853], ["B", 0.8387, 0.0564, 0.6645], ["N", 0.2092, 0.2929, 0.5818], ["B", 0.2991, 0.5261, 0.4927], ["B", 0.1723, 0.6301, 0.7152], ["O", 0.2097, 0.2887, 0.8653], ["Ti", 0.4539, 0.0703, 0.542], ["O", 0.712, 0.5799, 0.7465], ["B", 0.6892, 0.4944, 0.897], ["O", 0.7768, 0.6587, 0.4969], ["O", 0.5324, 0.7519, 0.7382], ["B", 0.1066, 0.8276, 0.7101], ["O", 0.1037, 0.7153, 0.7024], ["Ti", 0.7011, 0.7459, 0.9174], ["N", 0.5313, 0.1097, 0.4958], ["O", 0.7657, 0.9616, 0.8376], ["Ti", 0.6672, 0.703, 0.7761], ["Ti", 0.9598, 0.9991, 0.7314], ["O", 0.0369, 0.6468, 0.9043], ["Ti", 0.9969, 0.2228, 0.7731], ["O", 0.5813, 0.6492, 0.815], ["O", 0.6431, 0.295, 0.6117], ["O", 0.8635, 0.3304, 0.6802], ["O", 0.4063, 0.9376, 0.5996], ["B", 0.7455, 0.1203, 0.7279], ["O", 0.5924, 0.9916, 0.9497], ["O", 0.4627, 0.2884, 0.917], ["B", 0.3342, 0.5797, 0.9134], ["O", 0.0499, 0.4896, 0.7805], ["Ti", 0.7862, 0.97, 0.7905], ["Ti", 0.5771, 0.1861, 0.7961], ["B", 0.9137, 0.8815, 0.9374], ["B", 0.6315, 0.1791, 0.4949], ["O", 0.1089, 0.115, 0.4633], ["O", 0.6704, 0.608, 0.89], ["O", 0.026, 0.8991, 0.6962], ["O", 0.6078, 0.6591, 0.4604], ["O", 0.4245, 0.5889, 0.8889], ["O", 0.8523, 0.3666, 0.8729], ["O", 0.7713, 0.9996, 0.638], ["N", 0.1296, 0.6432, 0.9706], ["B", 0.3082, 0.2379, 0.5948], ["O", 0.3994, 0.5527, 0.6608], ["Ti", 0.52, 0.7875, 0.4985], ["O", 0.5042, 0.9005, 0.541], ["N", 0.9525, 0.3489, 0.936], ["O", 0.5263, 0.9563, 0.7212], ["O", 0.4376, 0.8555, 0.4576], ["O", 0.3719, 0.6956, 0.5857], ["O", 0.4047, 0.2076, 0.5724], ["B", 0.4948, 0.8805, 0.5824], ["O", 0.4483, 0.7567, 0.6665], ["O", 0.2202, 0.8119, 0.5583], ["B", 0.2698, 0.9483, 0.7284], ["O", 0.9925, 0.6829, 0.776], ["Ti", 0.7718, 0.9735, 0.4988], ["O", 0.303, 0.3773, 0.6738], ["O", 0.891, 0.9252, 0.4714], ["O", 0.0427, 0.3454, 0.7313], ["O", 0.403, 0.7786, 0.8418], ["B", 0.2039, 0.2317, 0.8301], ["Ti", 0.5794, 0.2721, 0.8792], ["O", 0.2231, 0.5709, 0.4657], ["Ti", 0.4271, 0.6411, 0.7086], ["O", 0.9311, 0.0764, 0.7815], ["O", 0.3907, 0.3804, 0.9915], ["O", 0.5214, 0.1335, 0.6666], ["O", 0.4908, 0.518, 0.7334], ["N", 0.8197, 0.0399, 0.708], ["B", 0.3925, 0.4371, 0.6587], ["B", 0.3442, 0.8522, 0.8651], ["O", 0.0045, 0.9409, 0.923], ["O", 0.9213, 0.1287, 0.6526], ["B", 0.1327, 0.6385, 0.9286], ["O", 0.4792, 0.3767, 0.641], ["N", 0.5868, 0.8247, 0.603], ["Ti", 0.6272, 0.4559, 0.6259], ["O", 0.6368, 0.1521, 0.9084], ["O", 0.3181, 0.0273, 0.5238], ["O", 0.3449, 0.5189, 0.9487], ["O", 0.7001, 0.215, 0.8374], ["O", 0.2306, 0.6226, 0.9055], ["B", 0.9066, 0.7592, 0.7814], ["O", 0.8795, 0.3063, 0.7901], ["O", 0.4941, 0.257, 0.8361], ["O", 0.6554, 0.4878, 0.4957], ["O", 0.4995, 0.1924, 0.7491], ["Ti", 0.3499, 0.8741, 0.6485], ["O", 0.4442, 0.1226, 0.9578], ["O", 0.077, 0.0856, 0.9688], ["B", 0.3103, 0.2605, 0.6721], ["B", 0.0135, 0.5869, 0.7984], ["B", 0.5702, 0.8656, 0.7392], ["O", 0.7329, 0.1294, 0.4812], ["O", 0.774, 0.9601, 0.5525], ["B", 0.0919, 0.9913, 0.9446], ["O", 0.0476, 0.4087, 0.5005], ["O", 0.1856, 0.8742, 0.7366], ["O", 0.1296, 0.5223, 0.716], ["O", 0.3274, 0.0051, 0.7575], ["O", 0.6307, 0.2934, 0.5016], ["N", 0.4054, 0.9151, 0.9682], ["O", 0.9748, 0.6496, 0.4864], ["B", 0.0623, 0.1255, 0.5017], ["Ti", 0.1951, 0.9328, 0.5263], ["O", 0.8336, 0.829, 0.9145], ["O", 0.897, 0.582, 0.5475], ["O", 0.2992, 0.9475, 0.8482], ["Ti", 0.9939, 0.2465, 0.6806], ["O", 0.7767, 0.475, 0.6093], ["B", 0.6946, 0.3882, 0.5119], ["O", 0.6662, 0.8735, 0.4833], ["O", 0.5117, 0.049, 0.8112], ["O", 0.1073, 0.2394, 0.8084], ["Ti", 0.5225, 0.6786, 0.6241], ["B", 0.8528, 0.3877, 0.9139], ["O", 0.2501, 0.3002, 0.4963], ["B", 0.2203, 0.2699, 0.9047], ["B", 0.2719, 0.7661, 0.5913], ["B", 0.6705, 0.0775, 0.9362], ["O", 0.9939, 0.2173, 0.5096], ["O", 0.3302, 0.2103, 0.6342], ["N", 0.7624, 0.4569, 0.9289], ["Ti", 0.7711, 0.3427, 0.8265], ["N", 0.2389, 0.7952, 0.6303], ["O", 0.2908, 0.1687, 0.8166], ["O", 0.2893, 0.1876, 0.9206], ["O", 0.9029, 0.3432, 0.4607], ["O", 0.3092, 0.971, 0.6907], ["O", 0.914, 0.8693, 0.7678], ["B", 0.0538, 0.3817, 0.9168], ["O", 0.6668, 0.8684, 0.7637], ["N", 0.278, 0.5122, 0.536], ["B", 0.7544, 0.3138, 0.6909], ["O", 0.5803, 0.0789, 0.5859], ["O", 0.284, 0.6514, 0.7251], ["O", 0.654, 0.3644, 0.7821], ["O", 0.643, 0.4185, 0.8696], ["B", 0.4806, 0.0073, 0.9574], ["O", 0.6229, 0.6011, 0.6519], ["B", 0.0312, 0.5636, 0.8756], ["B", 0.8861, 0.6295, 0.51], ["B", 0.9777, 0.3193, 0.4897], ["Ti", 0.6833, 0.9614, 0.5966], ["Ti", 0.4433, 0.0949, 0.7125], ["B", 0.1079, 0.3227, 0.6038], ["Ti", 0.3611, 0.0369, 0.8105], ["B", 0.3996, 0.2013, 0.9303], ["O", 0.7149, 0.2187, 0.7092], ["Ti", 0.1839, 0.3821, 0.5336], ["O", 0.3392, 0.8347, 0.9052], ["O", 0.7074, 0.1029, 0.766], ["O", 0.0355, 0.1406, 0.7215], ["O", 0.1756, 0.8688, 0.4788], ["B", 0.438, 0.4619, 0.9674], ["O", 0.5848, 0.6591, 0.5283], ["B", 0.3093, 0.8965, 0.9382]]}, "structure_after_r2scan": {"lattice_angstrom": [[11.81, 0.0, 0.0], [0.0, 11.81, 0.0], [0.0, 0.0, 33.54]], "sites_fractional": [["In", 0.0209, 0.9584, 0.4398], ["In", 0.221, 0.2309, 0.441], ["In", 0.0304, 0.5231, 0.4514], ["In", 0.2699, 0.7485, 0.4484], ["In", 0.4974, 0.0054, 0.4425], ["In", 0.7809, 0.2423, 0.4325], ["In", 0.5147, 0.5152, 0.4385], ["In", 0.7539, 0.759, 0.441], ["P", 0.1222, 0.3824, 0.3993], ["P", 0.367, 0.1258, 0.399], ["P", 0.1397, 0.8498, 0.3925], ["P", 0.3819, 0.63, 0.3948], ["P", 0.631, 0.3688, 0.3991], ["P", 0.8977, 0.1066, 0.3942], ["P", 0.6306, 0.8886, 0.3953], ["P", 0.8805, 0.6225, 0.4002], ["In", 0.0042, 0.2543, 0.3526], ["In", 0.2482, 0.9971, 0.352], ["In", 0.9942, 0.7433, 0.3513], ["In", 0.2528, 0.502, 0.3536], ["In", 0.4985, 0.25, 0.3532], ["In", 0.7552, 0.0043, 0.3506], ["In", 0.5056, 0.7569, 0.3524], ["In", 0.7538, 0.5028, 0.3535], ["P", 0.125, 0.125, 0.3081], ["P", 0.375, 0.375, 0.3081], ["P", 0.125, 0.625, 0.3081], ["P", 0.375, 0.875, 0.3081], ["P", 0.625, 0.125, 0.3081], ["P", 0.875, 0.375, 0.3081], ["P", 0.625, 0.625, 0.3081], ["P", 0.875, 0.875, 0.3081], ["In", 0.0, 0.0, 0.2641], ["In", 0.25, 0.25, 0.2641], ["In", 0.0, 0.5, 0.2641], ["In", 0.25, 0.75, 0.2641], ["In", 0.5, 0.0, 0.2641], ["In", 0.75, 0.25, 0.2641], ["In", 0.5, 0.5, 0.2641], ["In", 0.75, 0.75, 0.2641], ["P", 0.125, 0.375, 0.2201], ["P", 0.375, 0.125, 0.2201], ["P", 0.125, 0.875, 0.2201], ["P", 0.375, 0.625, 0.2201], ["P", 0.625, 0.375, 0.2201], ["P", 0.875, 0.125, 0.2201], ["P", 0.625, 0.875, 0.2201], ["P", 0.875, 0.625, 0.2201], ["In", 0.0, 0.25, 0.1761], ["In", 0.25, 0.0, 0.1761], ["In", 0.0, 0.75, 0.1761], ["In", 0.25, 0.5, 0.1761], ["In", 0.5, 0.25, 0.1761], ["In", 0.75, 0.0, 0.1761], ["In", 0.5, 0.75, 0.1761], ["In", 0.75, 0.5, 0.1761], ["P", 0.125, 0.125, 0.132], ["P", 0.375, 0.375, 0.132], ["P", 0.125, 0.625, 0.132], ["P", 0.375, 0.875, 0.132], ["P", 0.625, 0.125, 0.132], ["P", 0.875, 0.375, 0.132], ["P", 0.625, 0.625, 0.132], ["P", 0.875, 0.875, 0.132], ["In", 0.0029, 0.9998, 0.0888], ["In", 0.2345, 0.2632, 0.0877], ["In", 0.9923, 0.4974, 0.0843], ["In", 0.2533, 0.7488, 0.0884], ["In", 0.5021, 0.9967, 0.0895], ["In", 0.7558, 0.2471, 0.0885], ["In", 0.5003, 0.5027, 0.0862], ["In", 0.7508, 0.7455, 0.0869], ["P", 0.105, 0.3653, 0.0376], ["P", 0.3596, 0.1177, 0.05], ["P", 0.1217, 0.8694, 0.0467], ["P", 0.3773, 0.6326, 0.0412], ["P", 0.6408, 0.378, 0.0439], ["P", 0.8836, 0.1284, 0.0438], ["P", 0.6237, 0.8746, 0.0442], ["P", 0.8538, 0.6126, 0.0384], ["In", 0.9716, 0.2282, 0.9827], ["In", 0.2409, 0.0011, 0.0028], ["In", 0.0032, 0.7334, 0.0037], ["In", 0.2189, 0.5195, 0.0036], ["In", 0.4868, 0.2562, 0.0184], ["In", 0.7769, 0.9769, 0.0066], ["In", 0.4918, 0.7705, 0.995], ["In", 0.7013, 0.5169, 0.985], ["N", 0.1923, 0.9417, 0.9467], ["Ti", 0.4949, 0.6734, 0.8625], ["B", 0.041, 0.4402, 0.7463], ["O", 0.5079, 0.5356, 0.5901], ["O", 0.5306, 0.499, 0.9667], ["O", 0.658, 0.4004, 0.6908], ["O", 0.0555, 0.0316, 0.5289], ["O", 0.0704, 0.2823, 0.6453], ["Ti", 0.6202, 0.476, 0.7394], ["B", 0.6476, 0.615, 0.5002], ["Ti", 0.8544, 0.4432, 0.5748], ["O", 0.7589, 0.0754, 0.9565], ["O", 0.8915, 0.8603, 0.9782], ["O", 0.1359, 0.3318, 0.9345], ["Ti", 0.4963, 0.2091, 0.6247], ["O", 0.972, 0.5903, 0.8414], ["O", 0.3701, 0.7125, 0.5112], ["O", 0.5626, 0.7922, 0.8902], ["O", 0.7665, 0.3717, 0.5373], ["Ti", 0.4053, 0.5905, 0.5468], ["O", 0.9961, 0.3752, 0.5872], ["O", 0.4024, 0.5062, 0.4865], ["O", 0.293, 0.2007, 0.7081], ["O", 0.6449, 0.7043, 0.9659], ["O", 0.7741, 0.7505, 0.802], ["O", 0.0412, 0.4507, 0.887], ["B", 0.8113, 0.0522, 0.6645], ["N", 0.1847, 0.2916, 0.5842], ["B", 0.2884, 0.5274, 0.4923], ["B", 0.1415, 0.6176, 0.7182], ["O", 0.1281, 0.2311, 0.8757], ["Ti", 0.4327, 0.0705, 0.5442], ["O", 0.6911, 0.611, 0.7408], ["B", 0.6692, 0.4857, 0.8974], ["O", 0.7636, 0.6638, 0.5002], ["O", 0.4915, 0.7523, 0.7431], ["B", 0.0808, 0.8156, 0.7091], ["O", 0.0733, 0.7021, 0.704], ["Ti", 0.6845, 0.7408, 0.9157], ["N", 0.5136, 0.1098, 0.4987], ["O", 0.7111, 0.9752, 0.8354], ["Ti", 0.6369, 0.7097, 0.7768], ["Ti", 0.9318, 0.9868, 0.7293], ["O", 0.0248, 0.6419, 0.9065], ["Ti", 0.9754, 0.2018, 0.774], ["O", 0.5615, 0.638, 0.8151], ["O", 0.6195, 0.2889, 0.617], ["O", 0.8392, 0.3181, 0.684], ["O", 0.3814, 0.9314, 0.6034], ["B", 0.7182, 0.1122, 0.7291], ["O", 0.5815, 0.9853, 0.9488], ["O", 0.4456, 0.283, 0.9185], ["B", 0.3213, 0.5658, 0.9151], ["O", 0.0125, 0.474, 0.7847], ["Ti", 0.7604, 0.9532, 0.7906], ["Ti", 0.5519, 0.125, 0.8053], ["B", 0.899, 0.8751, 0.9365], ["B", 0.6123, 0.18, 0.4956], ["O", 0.0983, 0.1094, 0.4651], ["O", 0.6564, 0.6001, 0.8899], ["O", 0.0033, 0.8897, 0.6943], ["O", 0.5985, 0.664, 0.4624], ["O", 0.4119, 0.5701, 0.8905], ["O", 0.832, 0.3589, 0.8724], ["O", 0.744, 0.9956, 0.638], ["N", 0.1222, 0.64, 0.9718], ["B", 0.2829, 0.2357, 0.5984], ["O", 0.3743, 0.5524, 0.663], ["Ti", 0.5043, 0.7867, 0.5009], ["O", 0.4844, 0.9014, 0.5443], ["N", 0.9321, 0.3416, 0.9362], ["O", 0.4847, 0.9516, 0.7219], ["O", 0.421, 0.8535, 0.4597], ["O", 0.3496, 0.6897, 0.5889], ["O", 0.38, 0.2051, 0.5765], ["B", 0.4693, 0.8769, 0.585], ["O", 0.4248, 0.7555, 0.6699], ["O", 0.1971, 0.8065, 0.5617], ["B", 0.2354, 0.9472, 0.7291], ["O", 0.9456, 0.6621, 0.7771], ["Ti", 0.7532, 0.9744, 0.4996], ["O", 0.2766, 0.3789, 0.6753], ["O", 0.8662, 0.9122, 0.4696], ["O", 0.0177, 0.3303, 0.7348], ["O", 0.373, 0.75, 0.8421], ["B", 0.1604, 0.1885, 0.8398], ["Ti", 0.5602, 0.2621, 0.8804], ["O", 0.2114, 0.5731, 0.4659], ["Ti", 0.3978, 0.6372, 0.7114], ["O", 0.9048, 0.0564, 0.7804], ["O", 0.3835, 0.3763, 0.9951], ["O", 0.4921, 0.1361, 0.6722], ["O", 0.4729, 0.5213, 0.7358], ["N", 0.7907, 0.0348, 0.7076], ["B", 0.3675, 0.437, 0.6607], ["B", 0.3101, 0.8229, 0.864], ["O", 0.992, 0.9308, 0.9222], ["O", 0.897, 0.1211, 0.6532], ["B", 0.1221, 0.6306, 0.93], ["O", 0.4547, 0.376, 0.6438], ["N", 0.5618, 0.8206, 0.6053], ["Ti", 0.6023, 0.4544, 0.6281], ["O", 0.628, 0.151, 0.91], ["O", 0.298, 0.0224, 0.5264], ["O", 0.3332, 0.5117, 0.9515], ["O", 0.6722, 0.2129, 0.8348], ["O", 0.2178, 0.6078, 0.9063], ["B", 0.8753, 0.7527, 0.7813], ["O", 0.8588, 0.2823, 0.7916], ["O", 0.4706, 0.2113, 0.8414], ["O", 0.6444, 0.4899, 0.4964], ["O", 0.472, 0.1629, 0.7611], ["Ti", 0.3249, 0.8733, 0.6523], ["O", 0.4278, 0.1105, 0.9554], ["O", 0.0599, 0.0809, 0.9664], ["B", 0.2834, 0.2621, 0.675], ["B", 0.9771, 0.5736, 0.8014], ["B", 0.5312, 0.8636, 0.7404], ["O", 0.7134, 0.1291, 0.4813], ["O", 0.7512, 0.9615, 0.553], ["B", 0.0782, 0.9856, 0.9434], ["O", 0.0429, 0.4023, 0.5024], ["O", 0.1615, 0.8614, 0.735], ["O", 0.097, 0.5112, 0.7214], ["O", 0.2818, 0.007, 0.76], ["O", 0.6118, 0.2953, 0.5008], ["N", 0.3941, 0.9049, 0.9657], ["O", 0.9604, 0.6415, 0.4896], ["B", 0.0482, 0.1194, 0.5028], ["Ti", 0.1761, 0.9255, 0.5282], ["O", 0.8152, 0.8284, 0.9135], ["O", 0.877, 0.5754, 0.5502], ["O", 0.2479, 0.9043, 0.8445], ["Ti", 0.97, 0.2366, 0.6825], ["O", 0.7516, 0.4698, 0.6121], ["B", 0.6772, 0.3877, 0.5125], ["O", 0.6411, 0.8831, 0.4858], ["O", 0.4685, 0.9971, 0.8176], ["O", 0.09, 0.2002, 0.8082], ["Ti", 0.4977, 0.6778, 0.6271], ["B", 0.8328, 0.379, 0.9135], ["O", 0.2466, 0.2896, 0.4982], ["B", 0.1826, 0.2499, 0.9109], ["B", 0.2497, 0.7603, 0.5944], ["B", 0.6588, 0.0733, 0.9374], ["O", 0.9819, 0.2125, 0.5107], ["O", 0.3015, 0.2075, 0.638], ["N", 0.7428, 0.4471, 0.929], ["Ti", 0.7521, 0.3368, 0.8257], ["N", 0.2176, 0.7903, 0.6337], ["O", 0.2616, 0.1369, 0.8348], ["O", 0.2698, 0.1859, 0.9242], ["O", 0.8931, 0.3438, 0.4634], ["O", 0.2772, 0.977, 0.6925], ["O", 0.8958, 0.8558, 0.7646], ["B", 0.034, 0.3772, 0.9185], ["O", 0.6338, 0.8695, 0.7613], ["N", 0.2657, 0.5082, 0.5354], ["B", 0.7296, 0.3079, 0.695], ["O", 0.5542, 0.0767, 0.5894], ["O", 0.2533, 0.6383, 0.7277], ["O", 0.6671, 0.411, 0.7843], ["O", 0.6183, 0.4106, 0.871], ["B", 0.468, 0.9988, 0.9551], ["O", 0.5965, 0.5958, 0.6549], ["B", 0.0125, 0.5593, 0.8779], ["B", 0.8711, 0.6256, 0.5132], ["B", 0.9691, 0.3161, 0.4917], ["Ti", 0.6575, 0.9585, 0.5967], ["Ti", 0.4104, 0.0951, 0.7172], ["B", 0.0811, 0.3167, 0.6064], ["Ti", 0.3173, 0.0088, 0.8143], ["B", 0.3819, 0.1956, 0.9315], ["O", 0.686, 0.2151, 0.7139], ["Ti", 0.1787, 0.3733, 0.5338], ["O", 0.319, 0.821, 0.9046], ["O", 0.6825, 0.0858, 0.7669], ["O", 0.0121, 0.1265, 0.7218], ["O", 0.1586, 0.8621, 0.481], ["B", 0.4277, 0.4576, 0.9704], ["O", 0.5691, 0.6581, 0.53], ["B", 0.294, 0.8875, 0.9369]]}, "definitions": "The barrier for holes is the channel's valence edge less the insulator's, and that for electrons is the insulator's conduction edge less the channel's. By our own rule, the glass's valence edge passes over one filled level for every 20 anions, which in oxides usually puts it 0.2 to 0.7 eV under the highest, and with nitrogen can put it further. Its conduction edge passes over up to as many empty levels that are spread over fewer than ten atoms.", "run_times": ["r²SCAN and HSE06 on the channel's crystal in our DFT code (8 atoms): 28 s on 16 vCPUs (AMD EPYC).", "melt, quench and vibrations of the glass with PET-MAD, 6 runs (118 atoms): 1,337 to 2,561 s each on 4 vCPUs (AMD EPYC, Intel Xeon).", "r²SCAN relaxation of the glass in our DFT code, 6 runs (118 atoms): 423 to 1,026 s each on 16 vCPUs (AMD EPYC, Intel Xeon).", "levels of the glass in our DFT code, once with HSE06 and twice with dielectric-dependent PBE0, 6 runs (118 atoms): 294 to 524 s each on 16 vCPUs (AMD EPYC, Intel Xeon).", "melt and quench of the insulator on the channel with PET-MAD, 10 runs (270 atoms): 681 to 2,494 s each on 16 vCPUs (AMD EPYC, Intel Xeon).", "r²SCAN relaxation of the stack in our DFT code, 10 runs (270 atoms): 243 to 855 s each on 16 vCPUs (AMD EPYC, Intel Xeon)."]}